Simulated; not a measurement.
{"formula": "Pd3Pt2Au", "space_group": "P4/mmm", "property": "magnetic ground state among collinear orders", "method": {"name": "r²SCAN", "program": "dft", "known_error": "On metals with no moment on V to Ni or in an f shell in our tests, it told rightly whether a magnet has a net moment or is an antiferromagnet in 4 of 7, gave moments to 7 of 18 that have no magnetic order, and made weak magnets' moments several times too large. Its competing phases and elements may have used any of our builds. Put on one zero, their energies agreed within 0.13 meV per atom in nine of ten, but about one magnetic run in fifty ended in another state."}, "notes": ["The moments are spins alone, and a site's is that within a sphere whose radius is about 0.4 of its atom's shortest bond.", "A label such as Pd1 counts that element's sites, in the structure's order.", "The values with spin–orbit coupling rest on a further run, with no atom moved and the spins started along c. All the others leave it out."], "caution": "Some of these results are doubtful; see the notes after them.", "values": {"magnetic_order": "ferromagnetic", "kind_of_order_is_decided_in_this_method": false, "net_moment_μB_per_formula_unit": 1.17, "magnetisation_T": 0.15, "site_moments_μB": {"Pd1": 0.31, "Pd2": 0.16, "Pt": 0.29}, "spin_polarisation_at_fermi_level_percent": -8, "with_spin_orbit": {"sizes_of_spin_moments_μB": {"Pd": 0.0, "Pt": 0.0}, "net_spin_moment_μB_per_formula_unit": 0.0}, "without_it_on_the_same_k_points": {"sizes_of_spin_moments_μB": {"Pd": {"from": 0.22, "to": 0.38}, "Pt": 0.36}, "net_spin_moment_μB_per_formula_unit": 1.52}, "list_of_orders": [{"order": "spins opposed in all of the Pd2–Pd2 pairs at 4.11 Å", "energy_meV_per_magnetic_atom": -0.3}, {"order": "parallel spins", "energy_meV_per_magnetic_atom": 0}, {"order": "no moments", "energy_meV_per_magnetic_atom": 0.9}]}, "structure": {"cell": {"a": 2.793, "c": 11.875}, "sites": [["Pd", "1a", 0, 0, 0], ["Pd", "2g", 0, 0, 0.3269], ["Pt", "2h", 0.5, 0.5, 0.1629], ["Au", "1d", 0.5, 0.5, 0.5]], "relaxed_in": "r²SCAN", "starting_structure": "a calculated one from the Alexandria database"}, "ground_state": {"method": "r²SCAN", "program": "dft", "energy_above_hull_meV_per_atom": 18}, "notes_on_the_results": {"notes": ["By their coarse meshes of k-points, the list's energies can be several meV off.", "The polarisation is averaged over about 0.1 eV, and is negative since it favours the minority spin.", "The magnetic order is undecided, since the lowest states are too close to rank with confidence. One of them has opposed spins and no net moment, and the values are for another. DFT often gives a metal weak moments that the real one lacks, so this one's may not be real.", "This is the lowest state found from 31 collinear starts. The list's distances and energies, per Pd or Pt atom, are from rougher runs with fewer k-points, on the structure relaxed from parallel spins. With the full k-points, and relaxed only where that promised a gain, the best other state lies 0.6 meV per Pd or Pt atom higher.", "Its states at the Fermi level have no value with spin–orbit coupling, since the ground state and the further runs with it and without it don't all have the same net moment, which may or may not be the coupling's doing.", "The moments vanish in a run with spin–orbit coupling, so the magnetic order that is given may exist only without it."]}}